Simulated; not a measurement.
{"formula": "La5AgZn4", "space_group": "P4/mmm", "property": "surface energy and work function", "of": {"face": "(0 0 1)", "termination": "half a plane of Ag, with La at 1.96 Å beneath it as cut"}, "method": {"name": "r²SCAN on a slab", "program": "dft", "known_error": "In our r²SCAN tests on four faces of Fe and Ni, work functions were 0.25 to 1.0 eV too low, and Fe's mean surface energy matched measurement; other magnets' are untested."}, "notes": ["The slab was started in the crystal's magnetic order, and no other was tried at the face.", "The surface stress is rough: in our test on one face of a metal, it went from 0.8 to 1.9 N/m with the mesh and the thickness.", "The cut leaves half of one plane on each side, and a face that ends in a whole plane can have very different values.", "The cut breaks 28.1 La–Ag (3.31 Å), 7.0 Ag–Ag (3.77 Å) and 7.0 La–La (3.93 Å) bonds per nm², for the two new faces together.", "The slab is bare and stoichiometric. A learned potential (PET-OMat) chose its cut and starting positions, from which r²SCAN relaxed it. A reconstruction may have been missed, and no other thickness was tried."], "caution": "The crystal's structure or ground state is in some doubt; see the notes after the results.", "structure": {"cell": {"a": 3.772, "c": 18.76}, "sites": [["La", "1a", 0, 0, 0], ["La", "2g", 0, 0, 0.1988], ["La", "2g", 0, 0, 0.3953], ["Ag", "1d", 0.5, 0.5, 0.5], ["Zn", "2h", 0.5, 0.5, 0.1], ["Zn", "2h", 0.5, 0.5, 0.2966]], "relaxed_in": "r²SCAN", "starting_structure": "a calculated one from the Alexandria database", "slab": {"atoms": 20, "thickness_A": 18.8, "surface_cell": {"a": 3.77, "b": 7.54, "gamma": 90.0}}}, "values": {"surface_energy_J_per_m2": 0.98, "work_function_eV": 3.64, "tensile_surface_stress_averaged_over_directions_N_per_m": 0.7, "outer_atoms_move_out_from_slab_middle_A": {"Ag": -0.04}}, "ground_state": {"method": "r²SCAN", "program": "dft", "energy_above_hull_meV_per_atom": 0, "magnetic_order": "ferrimagnetic", "kind_of_order_is_decided_in_this_method": false}, "notes_on_the_results": {"notes": ["Another cut of this face gives 1.0 J/m², as the mean of its two sides.", "The remaining notes are on the crystal's structure and ground state.", "The magnetic order is undecided, since the lowest states are too close to rank with confidence. DFT often gives a metal weak moments that the real one lacks, so this one's may not be real."]}, "run_times": {"this_property": ["The learned potential PET-OMat, first guess at the structure, which DFT may not use (10 atoms): 9 s on 4 vCPUs (Intel Xeon).", "The learned potential PET-OMat, screening and relaxations of candidate slabs, 3 runs (at most 96 atoms): from 20 s (1 face) to 1.8 min (15 faces) on 16 vCPUs, summing to 2.6 min.", "r²SCAN relaxation in a fixed cell, 6 runs (spin-polarised, cell with vacuum): from 28 s (10 atoms, 100 k-points, 4 steps) to 5.9 min (30 atoms, 20 k-points, 5 steps) on 16 vCPUs, summing to 20 min.", "r²SCAN single point, 9 runs (spin-polarised): from 25 s (10 atoms, 225 k-points, cell with vacuum) to 8.4 min (40 atoms, 45 k-points, cell with vacuum) on 16 vCPUs, summing to 26 min.", "Together these used 13 vCPU-hours.", "These runs were for 5 cuts of its faces together."]}}